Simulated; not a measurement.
{"formula": "C14H15NO2S2", "space_group": "P2_1", "property": "spin–orbit splittings at the band edges", "method": {"name": "r²SCAN with spin–orbit coupling", "program": "dft", "known_error": "In our tests on 11 semiconductors with no atom heavier than tellurium, r²SCAN's split-off energies were typically 5% under the measured ones (in Carrier and Wei, arXiv:cond-mat/0403409), while its gaps are usually too narrow, and its spin splittings have had only one test against measurement (Sakano et al., arXiv:1205.3005)."}, "notes": ["The bands, and so the gap, were made self-consistent with spin–orbit coupling, with no atom moved.", "Coordinates of k are in the reciprocal axes of the conventional cell.", "The remaining notes are on the crystal's structure and ground state.", "In a crystal of molecules, the gap in r²SCAN+rVV10 was typically 35 to 45% narrower than by G₀W₀ in our tests."], "values": {"r²SCAN_gap_without_the_coupling_eV": 3.62, "r²SCAN_gap_with_the_coupling_eV": 3.62, "valence_top_at": "near k = (0.46, 0, −0.46)", "conduction_bottom_at": "zone-boundary point k = (0, 0, 0.5)", "valence_spin_splitting_meV": 0, "valence_spin_splitting_coefficient_α_eV_Å": "under 0.05", "conduction_spin_splitting_meV": 0, "conduction_spin_splitting_coefficient_α_eV_Å": "under 0.05"}, "structure": {"cell": {"a": 9.423, "b": 8.167, "c": 9.517, "beta": 110.78}, "sites": [["C", "2a", 0.0808, 0, 0.1552], ["C", "2a", 0.0907, 0.7127, 0.2556], ["C", "2a", 0.1401, 0.2088, 0.5089], ["C", "2a", 0.1506, 0.147, 0.143], ["C", "2a", 0.1648, 0.8713, 0.242], ["C", "2a", 0.1703, 0.0502, 0.564], ["C", "2a", 0.2114, 0.3407, 0.5984], ["C", "2a", 0.2374, 0.8159, 0.9239], ["C", "2a", 0.2749, 0.0274, 0.7083], ["C", "2a", 0.3136, 0.3157, 0.744], ["C", "2a", 0.3053, 0.1657, 0.2186], ["C", "2a", 0.3211, 0.8933, 0.3171], ["C", "2a", 0.3474, 0.1579, 0.7997], ["C", "2a", 0.3913, 0.0397, 0.307], ["H", "2a", 0.0327, 0.2217, 0.7933], ["H", "2a", 0.0403, 0.4846, 0.9042], ["H", "2a", 0.0588, 0.2283, 0.3969], ["H", "2a", 0.0869, 0.247, 0.0744], ["H", "2a", 0.1159, 0.8386, 0.873], ["H", "2a", 0.1286, 0.6145, 0.1989], ["H", "2a", 0.1147, 0.9459, 0.4971], ["H", "2a", 0.1222, 0.6778, 0.3736], ["H", "2a", 0.1865, 0.4645, 0.5565], ["H", "2a", 0.2607, 0.6935, 0.9735], ["H", "2a", 0.2922, 0.9094, 1.007], ["H", "2a", 0.3665, 0.4189, 0.8148], ["H", "2a", 0.3881, 0.7942, 0.3847], ["H", "2a", 0.4273, 0.1383, 0.9127], ["H", "2a", 0.4876, 0.5554, 0.6341], ["O", "2a", 0.2297, 0.7149, 0.6579], ["O", "2a", 0.2761, 0.4573, 0.0974], ["N", "2a", 0.4838, 0.7941, 0.8652], ["S", "2a", 0.3123, 0.8254, 0.7788], ["S", "2a", 0.3929, 0.3599, 0.214]], "relaxed_in": "r²SCAN+rVV10", "starting_structure": "a measured one from the Crystallography Open Database"}, "ground_state": {"method": "r²SCAN+rVV10", "program": "dft", "energy_above_hull_meV_per_atom": 241, "magnetic_order": "none"}, "notes_on_the_results": {"notes": ["Without the coupling, neither edge is a threefold level that lies clear of the other bands, so no split-off energy is given.", "Spins at the valence edge: the band's two branches lie within 1 meV of each other. Near the zone-boundary point k = (0.5, 0, −0.5) they have no splitting that is linear in k, or one with a coefficient under 0.05 eV Å.", "Spins at the conduction edge: the band's two branches lie within 1 meV of each other. Near the zone-boundary point k = (0, 0, 0.5) they have no splitting that is linear in k, or one with a coefficient under 0.05 eV Å."]}, "run_times": {"this_property": ["r²SCAN single point, 2 runs (68 atoms): 8 s (16 k-points) and 28 s (64 k-points) on 16 vCPUs (AMD EPYC).", "r²SCAN single point with band energies, 2 runs (68 atoms, 16 k-points): 25 s (bands at 44 k-points) and 44 s (bands at 68 k-points) on 16 vCPUs (AMD EPYC).", "r²SCAN+SOC single point with band energies (68 atoms, 16 k-points, with a search for the band edges over many further k-points): 2.4 min on 16 vCPUs (AMD EPYC).", "Together these used 66 vCPU-minutes."]}}